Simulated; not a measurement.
{"formula": "SrLa4Zn5", "space_group": "P4/mmm", "property": "orbital make-up of the electronic states", "method": {"name": "r²SCAN, with Löwdin's projections of the states", "program": "our DFT code", "known_error": "In our tests on 61 crystals, our DFT code and VASP agreed within 0.05 eV on a centre and 1 point on a share nine times in ten, but another choice of orbitals often changes a share by 10 to 60% of itself, and typically moves a centre by 0.1 eV, or by 0.3 for an early metal's d and 0.7 for a metal's p."}, "notes": ["Our DFT code projects the states on free atoms' orbitals, made orthogonal by Löwdin's method, and our own script averages over energy, so counts and shares are approximate.", "A shell's centre is the mean energy of the middle 80% of its filled states, over all its element's atoms, and its marks are the means around their 10% and 90% points. Its count includes its share of the bonds, so a formally empty shell has one too.", "In our tests against measurement (in arXiv:1505.05245 and arXiv:2007.11150), r²SCAN put the d states of Zn and Cd 1.6 to 3.2 eV too high.", "Energies are from the Fermi level, and states are counted down to −12 eV, or −17 for La 5d and Zn 3d. A shell may have gaps between its marks, so its centre is a mean and needn't be a level. Weight in a distant band can pull a mark far out, and the centre too.", "Densities of states are of both spins, and are converged to about 5%, except beside narrow peaks and in dips. Those at the Fermi level are averaged over about 0.1 eV, so beside a steep edge they take in its tail.", "The rest of the states lies in shells that aren't named, such as most elements' outer s, or in no orbital, as between the atoms. Most metals' empty p shells aren't projected on, so their neighbours' counts and shares take in part of that weight.", "The empty d shell of Sr is projected on for the shares, and not for the counts.", "The d shells of Sr and La are wide enough to take in part of the neighbours' states, so their weight in the filled states and at the Fermi level can be too high.", "The f shell of La is empty in the free atom, so its count is mixed in from other states, and its weight in the filled states and at the Fermi level depends much on the projection."], "caution": "The crystal's structure or ground state is in some doubt; see the notes after the results.", "values": {"filled_shells": {"La 5d": {"electrons_per_atom": 2.7, "centre_eV": -1.55, "lower_mark_eV": -4.3, "upper_mark_eV": -0.2}, "La 4f": {"electrons_per_atom": 0.2, "centre_eV": -0.93, "lower_mark_eV": -3.9, "upper_mark_eV": -0.1}, "Zn 3d": {"electrons_per_atom": 10.0, "centre_eV": -7.18, "lower_mark_eV": -7.3, "upper_mark_eV": -7.1}}, "states_at_the_fermi_level_per_eV_per_atom": 0.78, "mean_states_per_eV_per_atom_in_ranges_from_the_fermi_level": {"−1.5 to 0 eV": 0.79, "−0.3 to 0 eV": 0.84, "0 to 0.3 eV": 0.86, "0 to 1.5 eV": 0.93}, "shares_at_the_fermi_level_percent": {"La 5d": 62, "Sr 4d": 8, "La 4f": 7, "Zn 3d": 1, "the rest": 22}, "states_at_the_fermi_level_per_eV_per_atom_of_its_element": {"Sr 4d": 0.63, "La 5d": 1.21, "La 4f": 0.13, "Zn 3d": 0.013}}, "structure": {"cell": {"a": 3.779, "c": 18.898}, "sites": [["Sr", "1a", 0, 0, 0], ["La", "2g", 0, 0, 0.2047], ["La", "2g", 0, 0, 0.4004], ["Zn", "1d", 0.5, 0.5, 0.5], ["Zn", "2h", 0.5, 0.5, 0.1103], ["Zn", "2h", 0.5, 0.5, 0.303]], "relaxed_in": "r²SCAN", "starting_structure": "a calculated one, made by putting other elements into a structure from the Materials Project or the Crystallography Open Database and relaxing it with the learned potential PET-OMat"}, "ground_state": {"method": "r²SCAN", "program": "our DFT code", "energy_above_hull_meV_per_atom": 16, "magnetic_order": "ferrimagnetic", "kind_of_order_is_decided_in_this_method": false}, "notes_on_the_results": {"notes": ["Within 1.5 eV of the Fermi level the density of states, per eV and atom and averaged over about 0.1 eV, is highest (1.59) at +1.25 eV. Within 1.5 eV of the Fermi level it is lowest (0.43) at +0.90 eV.", "The remaining notes are on the crystal's structure and ground state.", "The magnetic order is undecided, since the lowest states are too close to rank with confidence. DFT often gives a metal weak moments that the real one lacks, so this one's may not be real."]}, "run_times": {"this_property": ["Our DFT code, r²SCAN single point with density of states, 2 runs (10 atoms, 243 k-points, 1,156-point k-mesh for the density of states, spin-polarised): 45 to 50 s each on 16 vCPUs (AMD EPYC).", "Of these, the runs added for the analysis of the shells (methods run: r²SCAN) used 12 vCPU-minutes.", "Of these, the runs added for the analysis of the Fermi level (methods run: r²SCAN) used 13 vCPU-minutes.", "A calculation may also rest on runs that weren't added for it."]}}